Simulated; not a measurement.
{"formula": "BaAg2Te2", "space_group": "P-3m1", "property": "relaxed structure and formation energy", "method": {"name": "r²SCAN+rVV10", "program": "dft"}, "notes": ["A learned potential took the relaxation's first steps, and DFT finished it. No distortion of lower symmetry was looked for, except any that an order of spins or orbitals brings, so the crystal may be unstable against one.", "The values with spin–orbit coupling rest on a further run, with no atom moved. All the others leave it out.", "The hull is built from a list of measured and predicted phases of these elements, in the same method. Most of those were relaxed by a learned potential and then loosely by DFT, which in a few left the potential's cell as it was.", "In our tests the cohesive energies of 22 transition metals missed by 0.4 eV per atom on average, and a compound carries its elements' errors in proportion.", "The formation energy is relative to fcc Ag, bcc Ba and trigonal Te.", "r²SCAN+rVV10 puts Cu's and Ag's filled d levels too high, so such a compound's gap is typically 0.6 to 1.1 eV too narrow, and can close.", "With spin–orbit coupling a gap in r²SCAN+rVV10 is usually too narrow, so it needn't be nearer the real one than the gap without."], "caution": "Some of these results are doubtful; see the notes after them.", "values": {"formation_energy_eV_per_atom": -0.881, "energy_above_hull_meV_per_atom": 36, "cohesive_energy_eV_per_atom": 3.6, "band_gap_eV": 1.4, "gap_is_direct": true, "least_direct_gap_eV": 1.4, "density_g_per_cm3": 6.57, "volume_Å3_per_atom": 30.76, "magnetic_order": "none", "formation_energy_with_spin_orbit_eV_per_atom": -0.874, "band_gap_with_spin_orbit_eV": 1.2, "least_direct_gap_with_spin_orbit_eV": 1.2, "dimensions_of_bonding": 3, "is_polar": false, "nearest_neighbours_Å": {"Ag–Te": 2.86, "Ba–Te": 3.44}, "neighbours": {"Ag": "4 Te (3 at 2.86 and 1 at 2.91 Å) and 3 Ag at 3.46 Å [AgTe₄ tetrahedron, angles 106 to 112°]", "Ba": "6 Te at 3.44 Å [BaTe₆ octahedron]", "Te": "4 Ag (3 at 2.86 and 1 at 2.91 Å) and 3 Ba at 3.44 Å"}, "shortest_distances_of_other_pairs_Å": {"Ag–Ba": 3.97}, "lowest_mixture_of_other_formulas": [{"formula": "Ag2Te", "space_group": "P2_1/c", "share_of_atoms": 0.6, "formation_energy_eV_per_atom": -0.081, "structure_is_from": "the Materials Project"}, {"formula": "BaTe", "space_group": "Fm-3m", "share_of_atoms": 0.4, "formation_energy_eV_per_atom": -2.114, "structure_is_from": "the Materials Project"}], "energy_above_that_mixture_meV_per_atom": 13}, "structure": {"cell": {"a": 4.759, "c": 7.841}, "sites": [["Ag", "2d", "1/3", "2/3", 0.3658], ["Ba", "1a", 0, 0, 0], ["Te", "2d", "1/3", "2/3", 0.7364]], "relaxed_in": "r²SCAN+rVV10", "before_relaxation": {"source": "a calculated one from the Alexandria database", "space_group": "P-3m1", "cell": {"a": 4.83, "c": 7.916}, "sites": [["Ag", "2d", "1/3", "2/3", 0.3604], ["Ba", "1a", 0, 0, 0], ["Te", "2d", "1/3", "2/3", 0.7348]]}}, "notes_on_the_results": {"notes": ["In a separate calculation of its elastic constants at 0 K, a strain lowered the structure's energy, so it came out mechanically unstable. These values are for it undistorted.", "Through its 4 Te, Ag shares edges with 3 Ag and 3 Ba, and corners with 6 Ag (Ag–Te–Ag 112°) and 6 Ba. Through its 6 Te, Ba shares edges with 6 Ag and 6 Ba, and corners with 12 Ag.", "The crystal lies 36 meV per atom above another structure of this formula, one from the Materials Project in space group Pnma. That structure has a formation energy of −0.917 eV per atom and 29.7 Å³ per atom, and is listed with 20 atoms in its primitive cell. On its own mesh of k-points, that structure's gap is 1.1 eV in r²SCAN+rVV10. The Materials Project or the COD lists a sample in that space group.", "The relaxed crystal is itself among the listed phases, one built by analogy.", "No moments survive from a start with parallel spins.", "The band gap is direct, at Γ."], "on_the_method": {"known_error": "On compounds with a large volume per atom in our tests, it missed measured formation enthalpies by 0.06 eV per atom and volumes by 1.7% on average. Its competing phases and elements may have used any of our builds. Put on one zero, their energies agreed within 0.13 meV per atom in nine of ten, but about one magnetic run in fifty ended in another state."}}, "run_times": {"relaxation_and_ground_state": ["The learned potential PET-MAD, first guess at the structure, which DFT may not use (5 atoms): 16 s on 4 vCPUs (AMD EPYC).", "r²SCAN+rVV10 single point, 3 runs (5 atoms): from 4 s (48 k-points) to 8 s (288 k-points) on 4 vCPUs (AMD EPYC), summing to 19 s.", "r²SCAN+rVV10 relaxation (5 atoms, 75 k-points, 5 steps): 10 s on 4 vCPUs (AMD EPYC).", "r²SCAN+rVV10 single point with band energies, 2 runs (5 atoms, 75 k-points): 5 s (bands at 7 k-points) and 16 s (bands at 68 k-points) on 4 vCPUs (AMD EPYC).", "r²SCAN+rVV10+SOC single point with band energies (5 atoms, 48 k-points, bands at 7 k-points): 6 s on 4 vCPUs (AMD EPYC).", "r²SCAN+rVV10+SOC single point with band energies (5 atoms, 48 k-points, with a search for the band edges over many further k-points): 6 s on 16 vCPUs (AMD EPYC).", "Together these used 6.4 vCPU-minutes."]}}